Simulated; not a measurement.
{"formula": "AgRuF5", "space_group": "C2/c", "property": "dielectric response", "method": {"name": "r²SCAN finite displacements for the vibrations and the Born charges, by forces and Berry phases, and HSE06 perturbation theory for the electronic permittivity, at 0 K, in its magnetic order and averaged over that order's domains", "program": "dft", "known_error": "In our tests of this method on magnetic insulators in which HSE06 gave a value, most of them with a U, the electronic permittivity was typically 5% from the measured one (12 crystals, whose mean errors reached 10%), and the static one typically 7% (15, many measured at room temperature, whose mean errors reached 21%), but no tested crystal had a moment on a 4d or 5d metal."}, "notes": ["Perturbation theory here doesn't take r²SCAN with spin, so the electronic permittivity is HSE06's, on the same structure.", "The indices and the reflectance, at normal incidence, hold well below the gap and above the vibrations, and the polarisability is by Clausius and Mossotti's relation. A single permittivity is a mean over directions, and the single index and the reflectance follow from the mean electronic permittivity. The principal indices are listed lowest first, and the birefringence is their spread.", "Tensors have x along a and y in the plane of a and b, and a Born tensor is that of the atom at its site's listed position, with a row for each direction of the field. An element's sites are numbered in the structure's order.", "The listed frequencies are harmonic, at Γ and transverse, with each degenerate set given once. Stability away from Γ wasn't calculated.", "The remaining notes are on the crystal's structure and ground state.", "r²SCAN can choose the wrong magnetic order, or give one to a crystal that really has none."], "caution": "Some of these results are doubtful; see the notes after them.", "values": {"static_permittivity": 5.1, "electronic_permittivity": 2.81, "ionic_permittivity": 2.28, "refractive_index": 1.68, "principal_refractive_indices": [1.616, 1.68, 1.734], "birefringence": 0.118, "reflectance_below_the_gap": 0.064, "electronic_polarisability_Å3_per_formula_unit": 10.1, "static_permittivity_tensor": [[5.05, 0, 0.04], [0, 5.31, 0], [0.04, 0, 4.94]], "electronic_permittivity_tensor": [[2.83, 0, -0.03], [0, 2.61, 0], [-0.03, 0, 3.0]], "born_charges_e": [{"site": "Ag", "mean": 1.3, "tensor": [[1.36, 0, -0.22], [0, 1.26, 0], [-0.15, 0, 1.29]]}, {"site": "Ru", "mean": 4.03, "tensor": [[4.01, 0.33, -0.14], [0.56, 3.62, 0.43], [-0.29, -0.02, 4.45]]}, {"site": "F1", "mean": -1.0, "tensor": [[-1.35, 0, -1.02], [0, -0.3, 0], [-0.98, 0, -1.36]]}, {"site": "F2", "mean": -1.11, "tensor": [[-1.08, -0.86, 0.16], [-0.71, -1.68, 0.01], [0.09, -0.05, -0.57]]}, {"site": "F3", "mean": -1.05, "tensor": [[-0.93, 0.12, 0.53], [0.13, -0.61, -0.47], [0.62, -0.44, -1.62]]}], "infrared_active_frequencies_cm-1": [79, 81, 111, 111, 127, 184, 189, 204, 222, 235, 243, 264, 289, 297, 313, 470, 526, 540, 551, 594, 598], "permittivity_that_each_adds": [0.56, 0.16, 0.33, 0.0, 0.07, 0.03, 0.0, 0.0, 0.03, 0.05, 0.09, 0.09, 0.03, 0.0, 0.01, 0.02, 0.11, 0.2, 0.22, 0.01, 0.26], "other_optical_frequencies_cm-1": [36, 63, 69, 101, 118, 118, 143, 158, 164, 236, 254, 254, 344, 470, 490, 541, 577, 589], "highest_polar_longitudinal_frequency_cm-1": 676}, "structure": {"cell": {"a": 8.91, "b": 10.148, "c": 6.214, "beta": 126.91}, "sites": [["Ag", "4e", 0, 0.1121, 0.25], ["Ru", "4c", 0.25, 0.25, 0], ["F", "4e", 0, 0.6672, 0.25], ["F", "8f", 0.1433, 0.0895, 0.0247], ["F", "8f", 0.256, 0.3084, 0.2925]], "relaxed_in": "r²SCAN", "starting_structure": "a guess, made by putting other elements into another crystal's structure, and relaxing or resizing it with learned potentials"}, "ground_state": {"method": "r²SCAN", "program": "dft", "energy_above_hull_meV_per_atom": 0, "magnetic_order": "antiferromagnetic"}, "notes_on_the_results": {"notes": ["Of the 2.28 that the ions add to the mean permittivity, 0.56 comes from the vibration at 79 cm⁻¹ (kinetic energy 59% Ag, 23% F and 17% Ru), 0.33 from that at 111 cm⁻¹ (40% Ag, 37% F and 23% Ru) and 0.26 from that at 598 cm⁻¹ (70% F and 30% Ru). The polar vibrations' mean frequency, weighted by what each adds and taken over inverse squares, is 121 cm⁻¹.", "The lowest optical vibration's kinetic energy is 71% Ag and 29% F, and the highest one's 70% F and 30% Ru.", "Where the gap without exact exchange is narrow or closed, as it is here, HSE06's electronic permittivity can be far off.", "The structure's symmetry forbids piezoelectricity.", "For comparison, the crystal was relaxed again and calculated wholly in PBEsol, with a U of 3.5 eV on Ru. Its volume there is 2.4% larger. Its gap on the k-mesh is then 1.02 eV. That gives a mean electronic permittivity of 3.89 and a static one of 6.24, with the lowest vibration at 33 cm⁻¹. That relaxation, and any run in PBEsol with phonons or Berry phases, count in this record's times, but not in its values.", "The remaining notes are on the crystal's structure and ground state.", "An estimate puts this formula's other structure higher. It rests on a stored DFT result in the DFT code's r²SCAN+rVV10, shifted by a fit to the scale of the DFT code's r²SCAN. Only the shift depends on a structure that a learned potential relaxed.", "Without a U, the gap in r²SCAN of a compound with moments on an open d shell can be several times too narrow.", "The ground state leaves out spin–orbit coupling, which is strong on Ru, and can change or remove the moments, and with them the order and any gap."]}, "run_times": {"this_property": ["r²SCAN finite-difference Γ-point phonons with their ground state (28 atoms, 108 k-points, spin-polarised): 2.2 h on 16 vCPUs (Intel Xeon).", "r²SCAN single point with Berry-phase polarisation, 43 runs (28 atoms, 144 k-points, spin-polarised): 1.9 to 7.6 min each on 16 vCPUs (Intel Xeon), summing to 2.7 h.", "HSE06 single point (28 atoms, 18 k-points, spin-polarised): 1.9 min on 16 vCPUs (Intel Xeon).", "HSE06 DFPT permittivity and Born charges with their ground state (28 atoms, 18 k-points, further k-points of its own for the field's response, spin-polarised): 29 min on 32 vCPUs (Intel Xeon).", "PBEsol+U single point, 3 runs (28 atoms, spin-polarised): from 21 s to 51 s (both of those: 24 k-points) on 16 vCPUs (Intel Xeon), summing to 1.9 min.", "PBEsol+U search for the lowest filling of the orbitals (28 atoms, 8 k-points, spin-polarised, light settings): 4.2 min on 4 vCPUs (Intel Xeon).", "PBEsol+U relaxation (28 atoms, 24 k-points, spin-polarised, 10 steps): 61 s on 16 vCPUs (Intel Xeon).", "PBEsol+U single point with band energies, 3 runs (28 atoms, 108 k-points, spin-polarised): from 54 s (bands at 61 k-points) to 2.1 min (bands at 106 k-points) on 16 vCPUs (Intel Xeon), summing to 3.9 min.", "PBEsol+U DFPT Γ-point phonons, permittivity and Born charges with their ground state (28 atoms, 75 k-points, further k-points of its own for the field's response, spin-polarised): 13 min on 16 vCPUs (Intel Xeon).", "Together these used 99 vCPU-hours."]}}